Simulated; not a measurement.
{"material": "Si₀.₀₉₃₇₅Ge₀.₉₀₆₂₅/Si on Si₀.₂₅Ge₀.₇₅(110)", "family": "junctions of silicon, germanium and tin", "design": {"substrate": "Si0.25Ge0.75", "face": "110", "first": "Si0.09375Ge0.90625", "second": "Si"}, "junction": "Si₀.₀₉₃₇₅Ge₀.₉₀₆₂₅/Si on Si₀.₂₅Ge₀.₇₅(110)", "substrate": "Si0.25Ge0.75", "face": "110", "method": "VASP. Each layer is strained to the substrate's lattice and relaxed in r²SCAN+rVV10. Its band edges are HSE06's, plus the shift that spin–orbit coupling gives the valence edge in r²SCAN. A superlattice of the two, relaxed in r²SCAN, lines them up. An alloy's conduction edge is the centre of its lowest unfolded valley. Its valence edge comes from the centre of its cell's three top levels, split again by the standard three-band formula, with its parents' calculated splitting under this strain and the cell's own strength of spin–orbit coupling.", "check_against_measurements": {"summary": "Against 19 measured junctions on (001), the barrier for holes missed by 0.10 eV on average, which passed narrowly. Most were measured by only one laboratory each, 17 have pure silicon as one side, and only three differ in tin, by up to 10%. The four barriers for electrons all join silicon to alloys with at most 35% germanium, so those in germanium-rich or tin alloys are unchecked, as are junctions of germanium with its tin alloys, the (110) face and the gaps.", "properties": {"barrier for holes": {"bar": "met", "least_change_taken_as_resolved": "0.2 eV"}, "barrier for electrons": {"bar": "missed, with only four measured junctions against the six needed, though those were 0.05 eV off on average", "least_change_taken_as_resolved": "0.2 eV"}}}, "limits": "The atoms are at rest and the interfaces abrupt. Each layer is taken as coherent and uniform, whether or not it could be grown so. This method's gaps are mostly too small, by up to about 0.3 eV in cubic III–V compounds, 0.5 in cubic II–VI ones and 0.9 in ZnO, so it can close a narrow gap that is really open. Against the centre of the top levels in cells of 256 atoms, in r²SCAN without spin–orbit coupling, an alloy's valence edge was mostly within 0.04 eV, but up to 0.12 too low in alloys of very unlike anions, whose highest, partly localised level lay up to 0.18 above it. The small cell also mixes the valleys, so the conduction edge can lie 0.3 eV above the cell's lowest level, and is then uncertain by about 0.1.", "definition": "A barrier is the step in energy that a carrier meets in passing from the first layer into the second, as the mean of the superlattice's two interfaces. For electrons it is the second layer's conduction edge less the first's, and for holes the first layer's valence edge less the second's.", "barriers_eV": {"HSE06": {"electrons": -0.46, "holes": 0.514}, "HSE06 with spin–orbit coupling": {"electrons": -0.46, "holes": 0.598}}, "alignment_as_calculated": "of type II, with electrons in the second layer and holes in the first, whose edges lie 0.31 eV apart", "first_layer": {"material": "Si0.09375Ge0.90625", "cell": "one special quasirandom structure of 32 atoms", "unstrained_a_by_Vegards_law_A": 5.63, "mean_strain_in_plane_percent": -0.6, "strain_along_growth_axis_percent": 0.23, "mean_tensile_stress_in_plane_GPa": -1.1, "mean_bond_lengths_A": {"Ge–Ge": 2.437, "Si–Ge": 2.4, "Si–Si": 2.367}, "band_gap_eV": {"HSE06": 0.856, "HSE06 with spin–orbit coupling": 0.771}, "HSE06_valleys_above_conduction_edge_eV": {"L": [0.12, 0.1, 0.0, 0.01], "Δ": [0.15, 0.15, 0.09], "X": [0.28, 0.3, 0.21], "Γ": [0.38]}, "splitting_of_top_two_valence_bands_from_its_parents_under_this_strain_eV": 0.049, "small_cells_own_highest_level_above_the_valence_edge_eV": -0.005, "structure_before_relaxing": {"cell_A": [[7.914, 0.0, 0.0], [0.0, 11.192, 0.0], [0.0, 0.0, 7.991]], "symbols": ["Si", "Si", "Ge", "Ge", "Ge", "Ge", "Si", "Ge", "Ge", "Ge", "Ge", "Ge", "Ge", "Ge", "Ge", "Ge", "Ge", "Ge", "Ge", "Ge", "Ge", "Ge", "Ge", "Ge", "Ge", "Ge", "Ge", "Ge", "Ge", "Ge", "Ge", "Ge"], "positions_A": [[0.0, 0.0, 0.999], [0.0, 1.399, 2.997], [1.978, 2.798, 2.997], [1.978, 4.197, 0.999], [0.0, 0.0, 4.994], [0.0, 1.399, 6.992], [1.978, 2.798, 6.992], [1.978, 4.197, 4.994], [0.0, 5.596, 0.999], [0.0, 6.995, 2.997], [1.978, 8.394, 2.997], [1.978, 9.793, 0.999], [0.0, 5.596, 4.994], [0.0, 6.995, 6.992], [1.978, 8.394, 6.992], [1.978, 9.793, 4.994], [3.957, 0.0, 0.999], [3.957, 1.399, 2.997], [5.935, 2.798, 2.997], [5.935, 4.197, 0.999], [3.957, 0.0, 4.994], [3.957, 1.399, 6.992], [5.935, 2.798, 6.992], [5.935, 4.197, 4.994], [3.957, 5.596, 0.999], [3.957, 6.995, 2.997], [5.935, 8.394, 2.997], [5.935, 9.793, 0.999], [3.957, 5.596, 4.994], [3.957, 6.995, 6.992], [5.935, 8.394, 6.992], [5.935, 9.793, 4.994]]}, "structure_after_relaxing": {"cell_A": [[7.914, 0.0, 0.0], [0.0, 11.192, 0.0], [0.0, 0.0, 7.98]], "symbols": ["Si", "Si", "Ge", "Ge", "Ge", "Ge", "Si", "Ge", "Ge", "Ge", "Ge", "Ge", "Ge", "Ge", "Ge", "Ge", "Ge", "Ge", "Ge", "Ge", "Ge", "Ge", "Ge", "Ge", "Ge", "Ge", "Ge", "Ge", "Ge", "Ge", "Ge", "Ge"], "positions_A": [[0.004, 0.03, 1.02], [0.001, 1.376, 2.966], [1.948, 2.773, 2.987], [1.975, 4.165, 0.973], [0.004, 0.033, 4.964], [0.027, 1.396, 7.01], [1.973, 2.794, 6.986], [1.969, 4.158, 5.01], [0.005, 5.592, 0.994], [0.005, 6.986, 2.992], [1.975, 8.403, 2.989], [1.947, 9.819, 1.002], [0.005, 5.593, 4.991], [-0.0, 6.992, 6.983], [1.97, 8.41, 6.987], [1.973, 9.796, 4.984], [3.953, 0.008, 0.994], [3.957, 1.396, 2.992], [5.967, 2.773, 2.988], [5.939, 4.189, 1.001], [3.953, 0.008, 4.991], [3.93, 1.418, 6.983], [5.941, 2.795, 6.986], [5.943, 4.182, 4.983], [3.952, 5.588, 0.998], [3.952, 6.991, 2.989], [5.939, 8.402, 2.989], [5.967, 9.825, 0.998], [3.951, 5.585, 4.988], [3.957, 6.999, 6.987], [5.944, 8.41, 6.987], [5.942, 9.802, 4.988]]}}, "second_layer": {"material": "Si", "cell": "four atoms", "unstrained_a_by_Vegards_law_A": 5.432, "mean_strain_in_plane_percent": 3.02, "strain_along_growth_axis_percent": -1.27, "mean_tensile_stress_in_plane_GPa": 6.3, "mean_bond_lengths_A": {"Si–Si": 2.39}, "band_gap_eV": {"HSE06": 0.91, "HSE06 with spin–orbit coupling": 0.909}, "HSE06_valleys_above_conduction_edge_eV": {"Δ": [-0.0, -0.0, 0.07], "X": [0.16, 0.16, 0.03], "L": [0.67, 0.67, 1.06, 1.06], "Γ": [1.86]}, "r2SCAN_splitting_of_top_two_valence_bands_eV": 0.353, "structure_before_relaxing": {"cell_A": [[3.957, 0.0, 0.0], [0.0, 5.596, 0.0], [0.0, 0.0, 3.773]], "symbols": ["Si", "Si", "Si", "Si"], "positions_A": [[0.0, 0.0, 0.943], [0.0, 1.399, 2.83], [1.978, 2.798, 2.83], [1.978, 4.197, 0.943]]}, "structure_after_relaxing": {"cell_A": [[3.957, 0.0, 0.0], [0.0, 5.596, 0.0], [0.0, 0.0, 3.792]], "symbols": ["Si", "Si", "Si", "Si"], "positions_A": [[0.0, -0.013, 0.948], [-0.0, 1.412, 2.844], [1.978, 2.785, 2.844], [1.978, 4.21, 0.948]]}}, "superlattice_before_relaxing": {"cell_A": [[7.914, 0.0, 0.0], [0.0, 11.192, 0.0], [0.0, 0.0, 31.13]], "symbols": ["Si", "Si", "Ge", "Ge", "Ge", "Ge", "Si", "Ge", "Ge", "Ge", "Ge", "Ge", "Ge", "Ge", "Ge", "Ge", "Ge", "Ge", "Ge", "Ge", "Ge", "Ge", "Ge", "Ge", "Ge", "Ge", "Ge", "Ge", "Ge", "Ge", "Ge", "Ge", "Si", "Si", "Ge", "Ge", "Ge", "Ge", "Si", "Ge", "Ge", "Ge", "Ge", "Ge", "Ge", "Ge", "Ge", "Ge", "Ge", "Ge", "Ge", "Ge", "Ge", "Ge", "Ge", "Ge", "Ge", "Ge", "Ge", "Ge", "Ge", "Ge", "Ge", "Ge", "Si", "Si", "Si", "Si", "Si", "Si", "Si", "Si", "Si", "Si", "Si", "Si", "Si", "Si", "Si", "Si", "Si", "Si", "Si", "Si", "Si", "Si", "Si", "Si", "Si", "Si", "Si", "Si", "Si", "Si", "Si", "Si", "Si", "Si", "Si", "Si", "Si", "Si", "Si", "Si", "Si", "Si", "Si", "Si", "Si", "Si", "Si", "Si", "Si", "Si", "Si", "Si", "Si", "Si", "Si", "Si", "Si", "Si", "Si", "Si", "Si", "Si", "Si", "Si"], "positions_A": [[0.004, 0.03, 1.02], [0.001, 1.376, 2.966], [1.948, 2.773, 2.987], [1.975, 4.165, 0.973], [0.004, 0.033, 4.964], [0.027, 1.396, 7.01], [1.973, 2.794, 6.986], [1.969, 4.158, 5.01], [0.005, 5.592, 0.994], [0.005, 6.986, 2.992], [1.975, 8.403, 2.989], [1.947, 9.819, 1.002], [0.005, 5.593, 4.991], [7.914, 6.992, 6.983], [1.97, 8.41, 6.987], [1.973, 9.796, 4.984], [3.953, 0.008, 0.994], [3.957, 1.396, 2.992], [5.967, 2.773, 2.988], [5.939, 4.189, 1.001], [3.953, 0.008, 4.991], [3.93, 1.418, 6.983], [5.941, 2.795, 6.986], [5.943, 4.182, 4.983], [3.952, 5.588, 0.998], [3.952, 6.991, 2.989], [5.939, 8.402, 2.989], [5.967, 9.825, 0.998], [3.951, 5.585, 4.988], [3.957, 6.999, 6.987], [5.944, 8.41, 6.987], [5.942, 9.802, 4.988], [0.004, 0.03, 9.0], [0.001, 1.376, 10.946], [1.948, 2.773, 10.968], [1.975, 4.165, 8.954], [0.004, 0.033, 12.944], [0.027, 1.396, 14.99], [1.973, 2.794, 14.966], [1.969, 4.158, 12.991], [0.005, 5.592, 8.974], [0.005, 6.986, 10.973], [1.975, 8.403, 10.969], [1.947, 9.819, 8.982], [0.005, 5.593, 12.971], [7.914, 6.992, 14.963], [1.97, 8.41, 14.967], [1.973, 9.796, 12.964], [3.953, 0.008, 8.974], [3.957, 1.396, 10.972], [5.967, 2.773, 10.968], [5.939, 4.189, 8.981], [3.953, 0.008, 12.971], [3.93, 1.418, 14.963], [5.941, 2.795, 14.966], [5.943, 4.182, 12.963], [3.952, 5.588, 8.978], [3.952, 6.991, 10.97], [5.939, 8.402, 10.969], [5.967, 9.825, 8.979], [3.951, 5.585, 12.968], [3.957, 6.999, 14.967], [5.944, 8.41, 14.967], [5.942, 9.802, 12.968], [0.0, 11.179, 16.908], [0.0, 1.412, 18.804], [1.978, 2.785, 18.804], [1.978, 4.21, 16.908], [0.0, 11.179, 20.701], [0.0, 1.412, 22.597], [1.978, 2.785, 22.597], [1.978, 4.21, 20.701], [0.0, 11.179, 24.493], [0.0, 1.412, 26.389], [1.978, 2.785, 26.389], [1.978, 4.21, 24.493], [0.0, 11.179, 28.285], [0.0, 1.412, 30.182], [1.978, 2.785, 30.182], [1.978, 4.21, 28.285], [0.0, 5.583, 16.908], [0.0, 7.008, 18.804], [1.978, 8.381, 18.804], [1.978, 9.806, 16.908], [0.0, 5.583, 20.701], [0.0, 7.008, 22.597], [1.978, 8.381, 22.597], [1.978, 9.806, 20.701], [0.0, 5.583, 24.493], [0.0, 7.008, 26.389], [1.978, 8.381, 26.389], [1.978, 9.806, 24.493], [0.0, 5.583, 28.285], [0.0, 7.008, 30.182], [1.978, 8.381, 30.182], [1.978, 9.806, 28.285], [3.957, 11.179, 16.908], [3.957, 1.412, 18.804], [5.935, 2.785, 18.804], [5.935, 4.21, 16.908], [3.957, 11.179, 20.701], [3.957, 1.412, 22.597], [5.935, 2.785, 22.597], [5.935, 4.21, 20.701], [3.957, 11.179, 24.493], [3.957, 1.412, 26.389], [5.935, 2.785, 26.389], [5.935, 4.21, 24.493], [3.957, 11.179, 28.285], [3.957, 1.412, 30.182], [5.935, 2.785, 30.182], [5.935, 4.21, 28.285], [3.957, 5.583, 16.908], [3.957, 7.008, 18.804], [5.935, 8.381, 18.804], [5.935, 9.806, 16.908], [3.957, 5.583, 20.701], [3.957, 7.008, 22.597], [5.935, 8.381, 22.597], [5.935, 9.806, 20.701], [3.957, 5.583, 24.493], [3.957, 7.008, 26.389], [5.935, 8.381, 26.389], [5.935, 9.806, 24.493], [3.957, 5.583, 28.285], [3.957, 7.008, 30.182], [5.935, 8.381, 30.182], [5.935, 9.806, 28.285]]}, "superlattice_after_relaxing": {"cell_A": [[7.914, 0.0, 0.0], [0.0, 11.192, 0.0], [0.0, 0.0, 31.13]], "symbols": ["Si", "Si", "Ge", "Ge", "Ge", "Ge", "Si", "Ge", "Ge", "Ge", "Ge", "Ge", "Ge", "Ge", "Ge", "Ge", "Ge", "Ge", "Ge", "Ge", "Ge", "Ge", "Ge", "Ge", "Ge", "Ge", "Ge", "Ge", "Ge", "Ge", "Ge", "Ge", "Si", "Si", "Ge", "Ge", "Ge", "Ge", "Si", "Ge", "Ge", "Ge", "Ge", "Ge", "Ge", "Ge", "Ge", "Ge", "Ge", "Ge", "Ge", "Ge", "Ge", "Ge", "Ge", "Ge", "Ge", "Ge", "Ge", "Ge", "Ge", "Ge", "Ge", "Ge", "Si", "Si", "Si", "Si", "Si", "Si", "Si", "Si", "Si", "Si", "Si", "Si", "Si", "Si", "Si", "Si", "Si", "Si", "Si", "Si", "Si", "Si", "Si", "Si", "Si", "Si", "Si", "Si", "Si", "Si", "Si", "Si", "Si", "Si", "Si", "Si", "Si", "Si", "Si", "Si", "Si", "Si", "Si", "Si", "Si", "Si", "Si", "Si", "Si", "Si", "Si", "Si", "Si", "Si", "Si", "Si", "Si", "Si", "Si", "Si", "Si", "Si", "Si", "Si"], "positions_A": [[-0.001, 0.039, 0.995], [0.001, 1.371, 2.954], [1.947, 2.778, 2.981], [1.974, 4.172, 0.967], [0.005, 0.037, 4.957], [0.027, 1.396, 7.006], [1.973, 2.795, 6.988], [1.969, 4.155, 5.01], [-0.0, 5.615, 0.954], [0.003, 6.983, 2.978], [1.975, 8.409, 2.97], [1.946, 9.805, 0.959], [0.006, 5.594, 4.983], [7.914, 6.991, 6.98], [1.97, 8.412, 6.983], [1.972, 9.796, 4.973], [3.958, 0.016, 0.956], [3.957, 1.392, 2.972], [5.968, 2.778, 2.97], [5.94, 4.172, 0.959], [3.952, 0.013, 4.982], [3.929, 1.419, 6.981], [5.94, 2.798, 6.983], [5.944, 4.181, 4.973], [3.957, 5.606, 0.965], [3.954, 6.988, 2.977], [5.939, 8.408, 2.979], [5.968, 9.801, 0.964], [3.95, 5.587, 4.981], [3.957, 6.999, 6.983], [5.944, 8.413, 6.984], [5.942, 9.805, 4.981], [0.004, 0.032, 8.995], [0.001, 1.372, 10.941], [1.946, 2.773, 10.973], [1.975, 4.164, 8.957], [0.005, 0.04, 12.943], [0.028, 1.404, 14.988], [1.978, 2.816, 14.999], [1.97, 4.153, 13.001], [0.005, 5.595, 8.977], [0.005, 6.985, 10.982], [1.974, 8.408, 10.976], [1.946, 9.819, 8.983], [0.005, 5.598, 12.99], [7.914, 6.976, 15.006], [1.977, 8.414, 15.0], [1.972, 9.792, 12.981], [3.953, 0.01, 8.977], [3.956, 1.394, 10.981], [5.968, 2.772, 10.973], [5.939, 4.188, 8.983], [3.953, 0.015, 12.99], [3.929, 1.404, 15.007], [5.936, 2.817, 15.004], [5.943, 4.177, 12.975], [3.951, 5.59, 8.978], [3.952, 6.993, 10.973], [5.94, 8.406, 10.976], [5.967, 9.825, 8.98], [3.951, 5.586, 12.972], [3.957, 6.973, 14.991], [5.937, 8.415, 14.998], [5.942, 9.799, 12.984], [0.004, 11.17, 16.932], [0.0, 1.416, 18.812], [1.979, 2.779, 18.808], [1.979, 4.204, 16.915], [-0.0, 11.177, 20.705], [-0.0, 1.411, 22.601], [1.979, 2.784, 22.594], [1.978, 4.211, 20.699], [0.0, 11.18, 24.499], [0.0, 1.414, 26.397], [1.979, 2.786, 26.386], [1.978, 4.209, 24.49], [0.0, 11.172, 28.289], [-0.0, 1.405, 30.185], [1.974, 2.762, 30.151], [1.977, 4.213, 28.28], [0.004, 5.561, 16.945], [0.002, 7.01, 18.815], [1.978, 8.376, 18.818], [1.979, 9.821, 16.948], [-0.0, 5.583, 20.706], [0.0, 7.008, 22.599], [1.978, 8.381, 22.601], [1.979, 9.805, 20.708], [0.0, 5.582, 24.49], [0.0, 7.007, 26.383], [1.979, 8.378, 26.385], [1.979, 9.806, 24.494], [0.0, 5.578, 28.272], [0.0, 7.026, 30.14], [1.972, 8.376, 30.15], [1.979, 9.81, 28.272], [3.952, 11.171, 16.945], [3.957, 1.416, 18.82], [5.935, 2.78, 18.818], [5.935, 4.226, 16.948], [3.958, 11.176, 20.707], [3.957, 1.411, 22.599], [5.936, 2.784, 22.599], [5.936, 4.21, 20.707], [3.957, 11.179, 24.492], [3.957, 1.413, 26.384], [5.935, 2.786, 26.386], [5.936, 4.209, 24.492], [3.957, 11.174, 28.272], [3.957, 1.426, 30.142], [5.94, 2.763, 30.146], [5.937, 4.213, 28.278], [3.953, 5.564, 16.939], [3.955, 7.01, 18.812], [5.936, 8.377, 18.809], [5.934, 9.829, 16.94], [3.958, 5.583, 20.705], [3.957, 7.008, 22.6], [5.936, 8.38, 22.599], [5.936, 9.803, 20.704], [3.957, 5.581, 24.493], [3.957, 7.005, 26.387], [5.935, 8.378, 26.384], [5.936, 9.806, 24.493], [3.957, 5.582, 28.285], [3.957, 7.033, 30.159], [5.942, 8.376, 30.152], [5.935, 9.81, 28.273]]}, "run_times": ["r²SCAN+rVV10 relaxation of a strained layer in VASP, 2 runs (4 to 32 atoms): 120 to 4,663 s each on 16 vCPUs (Intel Xeon).", "r²SCAN and HSE06 levels of a strained layer in VASP, 2 runs (4 to 32 atoms): 34 to 3,850 s each on 16 vCPUs (AMD EPYC, Intel Xeon).", "r²SCAN levels of a strained layer, without and with spin–orbit coupling, in VASP, 2 runs (4 to 32 atoms): 26 to 873 s each on 16 vCPUs (AMD EPYC).", "r²SCAN relaxation of the superlattice in VASP (128 atoms): 1,505 s on 60 vCPUs (Intel Xeon)."]}